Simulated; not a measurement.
{"formula": "Cs3KRe2O8", "space_group": "C2/m", "property": "relaxed structure and formation energy", "method": {"name": "r²SCAN", "program": "dft", "known_error": "On oxides and halides in our tests, it missed measured formation enthalpies by 0.07 eV per atom and volumes by 1% on average. Its competing phases and elements may have used any of our builds. Put on one zero, their energies agreed within 0.13 meV per atom in nine of ten, but about one magnetic run in fifty ended in another state."}, "notes": ["A learned potential took the relaxation's first steps, and DFT finished it. No distortion of lower symmetry was looked for, except any that an order of spins or orbitals brings, so the crystal may be unstable against one.", "The values with spin–orbit coupling rest on a further run, with no atom moved and the spins started along c. All the others leave it out.", "The hull is built from a list of measured and predicted phases of these elements, in the same method. Most of those were relaxed by a learned potential and then loosely by DFT, which in a few left the potential's cell as it was.", "In our tests the cohesive energies of 22 transition metals missed by 0.4 eV per atom on average, and a compound carries its elements' errors in proportion.", "A label such as Cs1 counts that element's sites, in the structure's order.", "The formation energy is relative to bcc Cs, bcc K, hcp Re and O₂ molecules.", "Our list of phases has no other structure of this formula, so none was compared.", "r²SCAN can choose the wrong magnetic order, or give one to a crystal that really has none."], "caution": "Some of these results are doubtful; see the notes after them.", "values": {"formation_energy_eV_per_atom": -1.936, "energy_above_hull_meV_per_atom": 27, "cohesive_energy_eV_per_atom": 4.84, "band_gap_eV": 1.07, "gap_is_direct": false, "least_direct_gap_eV": 1.08, "density_g_per_cm3": 5.09, "volume_Å3_per_atom": 21.84, "magnetic_order": "antiferromagnetic", "kind_of_order_is_decided_in_this_method": true, "net_moment_μB_per_formula_unit": 0.0, "formation_energy_with_spin_orbit_eV_per_atom": -1.927, "band_gap_with_spin_orbit_eV": 1.06, "dimensions_of_bonding": 3, "is_polar": false, "nearest_neighbours_Å": {"Re–O": 1.76, "K–O": 2.71, "Cs–O": 2.89}, "neighbours": {"Cs1": "12 O at 3.20 to 3.90 Å", "Cs2": "10 O at 2.89 to 3.65 Å [1 more O at 4.37 Å]", "K": "6 O (4 at 2.71 and 2 at 2.72 Å) [KO₆ octahedron, angles 78 to 102°]", "Re": "4 O (1 at 1.76 and 3 at 1.79 Å) [ReO₄ tetrahedron, angles 102 to 124°]", "O1 and O3": "1 Re at 1.79 Å, 1 K at 2.71 to 2.72 Å and 4 Cs at 3.14 to 3.65 Å", "O2": "1 Re at 1.76 Å and 4 Cs (1 at 2.89, 2 at 3.66 and 1 at 3.90 Å)"}, "shortest_distances_of_other_pairs_Å": {"Cs–Re": 3.78, "Cs–K": 3.96}, "lowest_mixture_of_other_formulas": [{"formula": "Cs3ReO5", "space_group": "Cmcm", "share_of_atoms": 0.505, "formation_energy_eV_per_atom": -1.981, "structure_is_by_analogy": true}, {"formula": "CsReO4", "space_group": "Pnma", "share_of_atoms": 0.276, "formation_energy_eV_per_atom": -2.056, "structure_is_from": "the Materials Project"}, {"formula": "K2ReO3", "space_group": "P6_3/mcm", "share_of_atoms": 0.214, "formation_energy_eV_per_atom": -1.848, "structure_is_by_analogy": true}, {"formula": "Re", "share_of_atoms": 0.005}], "energy_above_that_mixture_meV_per_atom": 27}, "structure": {"cell": {"a": 11.196, "b": 6.492, "c": 8.422, "beta": 92.39}, "sites": [["Cs", "2a", 0, 0, 0], ["Cs", "4i", 0.336, 0, 0.6666], ["K", "2c", 0, 0, 0.5], ["Re", "4i", 0.3322, 0, 0.2171], ["O", "4i", 0.191, 0, 0.3098], ["O", "4i", 0.3489, 0, 0.01], ["O", "8j", 0.1046, 0.2617, 0.715]], "relaxed_in": "r²SCAN", "before_relaxation": {"source": "a calculated one from the Alexandria database", "space_group": "P-3m1", "cell": {"a": 6.618, "c": 8.544}, "sites": [["Cs", "1a", 0, 0, 0], ["Cs", "2d", "1/3", "2/3", 0.3306], ["K", "1b", 0, 0, 0.5], ["Re", "2d", "1/3", "2/3", 0.7819], ["O", "2d", "1/3", "2/3", 0.9913], ["O", "6i", 0.1859, 0.8141, 0.7041]]}}, "notes_on_the_results": {"notes": ["The crystal's relaxation began in space group P-3m1 with 14 atoms in the primitive cell, and didn't keep that symmetry.", "The starting structure's symmetry leaves electrons in a partly filled degenerate level, so strains that split it were tried too, and led to this state.", "The band gap is indirect, from a point near k = (0.04, 0.54, 0.5) to the zone-boundary point k = (0.5, 0.5, 0). The least direct gap lies at the zone-boundary point k = (0.5, 0.5, 0). Here k is in the reciprocal axes of the conventional cell.", "Where a spin is spread over several atoms, as here, the gap in r²SCAN was typically about half of HSE06's in our tests."]}, "run_times": {"relaxation_and_ground_state": ["The learned potential PET-MAD, first guess at the structure, which DFT may not use (14 atoms): 8 s on 4 vCPUs (AMD EPYC).", "r²SCAN single point, 7 runs (14 atoms): from 7 s (100 k-points, light settings) to 23 s (60 k-points, spin-polarised, light settings) on 4 vCPUs (Intel Xeon), summing to 1.8 min.", "r²SCAN single point, 18 runs (spin-polarised): from 4 s (28 atoms, 30 k-points, light settings) to 45 s (14 atoms, 144 k-points) on 16 vCPUs, summing to 4.6 min.", "r²SCAN relaxation, 4 runs (spin-polarised): from 11 s (14 atoms, 144 k-points, 7 steps) to 46 s (28 atoms, 36 k-points, 8 steps) on 16 vCPUs (Intel Xeon), summing to 1.9 min.", "r²SCAN single point with band energies, 2 runs (14 atoms, 144 k-points, spin-polarised): 23 s (bands at 52 k-points) and 47 s (bands at 75 k-points) on 16 vCPUs (Intel Xeon).", "r²SCAN single point with band energies (14 atoms, 18 k-points, bands at 12 k-points, spin-polarised): 21 s on 4 vCPUs (Intel Xeon).", "r²SCAN+SOC single point with band energies (14 atoms, 18 k-points, bands at 12 k-points): 14 s on 16 vCPUs (Intel Xeon).", "Together these used 2.3 vCPU-hours."]}}